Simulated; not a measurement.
{"formula": "SrSeO4", "space_group": "Cmcm", "property": "orbital make-up of the electronic states", "method": {"name": "r²SCAN, with Löwdin's projections of the states", "program": "our DFT code", "known_error": "In our tests on 61 crystals, our DFT code and VASP agreed within 0.05 eV on a centre and 1 point on a share nine times in ten, but another choice of orbitals often changes a share by 10 to 60% of itself, and typically moves a centre by 0.1 eV, or by 0.3 for an early metal's d and 0.7 for a metal's p."}, "notes": ["Our DFT code projects the states on free atoms' orbitals, made orthogonal by Löwdin's method, and our own script averages over energy, so counts and shares are approximate.", "A shell's centre is the mean energy of the middle 80% of its filled states, over all its element's atoms, and its marks are the means around their 10% and 90% points. Its count includes its share of the bonds, so a formally empty shell has one too.", "What a shell has below the lowest energy that is counted, as in the 2s bands of N, O and F, is left out, so its count can be short.", "Energies are from the valence-band top, and states are counted down to −12 eV. A shell may have gaps between its marks, so its centre is a mean and needn't be a level. Weight in a distant band can pull a mark far out, and the centre too.", "The shares of the highest filled and the lowest empty state are means over any states that are degenerate with them. Those within 0.3 eV can differ, since a flatter band nearby can outweigh that state.", "The empty d shell of Sr is projected on for the shares, and not for the counts.", "The d shell of Sr is wide enough to take in part of the neighbours' states, so its weight in the filled states can be too high.", "These states are calculated without spin–orbit coupling, which would split Se 4p.", "The remaining notes are on the crystal's structure and ground state.", "The gap in r²SCAN is typically 20 to 30% too narrow, by our tests."], "caution": "Some of these results are doubtful; see the notes after them.", "values": {"filled_shells": {"Se 4p": {"electrons_per_atom": 1.4, "centre_eV": -5.02, "lower_mark_eV": -5.3, "upper_mark_eV": -3.8}, "O 2p": {"electrons_per_atom": 4.9, "centre_eV": -1.9, "lower_mark_eV": -5.3, "upper_mark_eV": -0.4}}, "shares_within_0.3_eV_of_the_valence_band_top_percent": {"O 2p": 99, "the rest": 1}, "shares_within_0.3_eV_of_the_conduction_band_bottom_percent": {"O 2p": 29, "Sr 4d": 1, "the rest": 70}, "shares_of_the_highest_filled_state_percent": {"O 2p": 99, "the rest": 1}, "shares_of_the_lowest_empty_state_percent": {"O 2p": 26, "Sr 4d": 1, "the rest": 73}}, "structure": {"cell": {"a": 7.491, "b": 6.701, "c": 7.564}, "sites": [["Sr", "4c", 0, 0.1477, 0.25], ["Se", "4c", 0, 0.6509, 0.25], ["O", "8f", 0, 0.1992, 0.5779], ["O", "8g", 0.1758, 0.5035, 0.25]], "relaxed_in": "r²SCAN", "starting_structure": "a calculated one from the Alexandria database"}, "ground_state": {"method": "r²SCAN", "program": "our DFT code", "energy_above_hull_meV_per_atom": 15, "magnetic_order": "none"}, "notes_on_the_results": {"notes": ["The rest of the states lies in shells that aren't named, such as most elements' outer s, or in no orbital, as between the atoms. At the conduction-band bottom it is so large that the named shells are a poor description. Most metals' empty p shells aren't projected on, so their neighbours' counts and shares take in part of that weight.", "The remaining notes are on the crystal's structure and ground state.", "The crystal lies 15 meV per atom above another structure of this formula, a measured one (COD 9014342) in space group P2_1/c."]}, "run_times": {"this_property": ["Our DFT code, r²SCAN single point with density of states, 2 runs (12 atoms, 100 k-points, 968-point k-mesh for the density of states): 13 to 15 s each on 16 vCPUs (AMD EPYC).", "Of these, the runs added for the analysis of the shells (methods run: r²SCAN) used 4.0 vCPU-minutes.", "Of these, the runs added for the analysis of the band edges (methods run: r²SCAN) used 3.5 vCPU-minutes.", "A calculation may also rest on runs that weren't added for it."]}}